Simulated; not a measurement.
{"formula": "LaMg11", "space_group": "I4_1/amd", "property": "Bader charges", "method": {"name": "r²SCAN, with Bader's analysis of the density", "program": "our DFT code", "known_error": "In our tests on over 100 crystals, our DFT code's and VASP's mean charges of an element differed by 0.01 e in the median, and by about 0.3 e at most, in perchlorates, where our DFT code's match a calculation with all the electrons."}, "notes": ["A Bader charge is not an oxidation state: in a salt it's usually smaller, and in an alloy it also counts how the atoms share the space.", "Our own script averages the atoms' charges, and gives any maximum of the density on a bond between two like atoms of a non-metal or metalloid to those atoms.", "Electrons between the atoms, as in an electride, count as an atom's unless the density has a maximum there."], "caution": "Some of these results are doubtful; see the notes after them.", "structure": {"origin_choice": 2, "cell": {"a": 12.223, "c": 7.864}, "sites": [["La", "4a", 0, 0.75, 0.125], ["Mg", "4b", 0, 0.25, 0.375], ["Mg", "8d", 0, 0, 0.5], ["Mg", "32i", 0.1223, 0.0455, 0.1773]], "relaxed_in": "r²SCAN", "starting_structure": "a calculated one from the Alexandria database"}, "values": {"mean_charges_e": {"La": 1.24, "Mg": null}, "mean_basin_volumes_Å3": {"La": 31.2, "Mg": 20.9}, "electrons_outside_the_atoms_per_formula_unit": null}, "ground_state": {"method": "r²SCAN", "program": "our DFT code", "energy_above_hull_meV_per_atom": 26, "magnetic_order": "none"}, "notes_on_the_results": {"notes": ["The density has maxima away from the nuclei, whose 3.20 electrons per formula unit belong to no atom.", "Some are so faint that a small change of the density could remove them. Mg has +0.18 e with them and about −0.11 without, so its charge is not settled.", "The basins leave out 11% of the cell, where the density is under 0.001 electrons per bohr³ or belongs to no atom."]}, "run_times": {"this_property": ["Our DFT code, r²SCAN single point with Bader charges (24 atoms, 160 k-points): 68 s on 16 vCPUs (Intel Xeon)."]}}